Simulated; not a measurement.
{"step": "NH* → H* + N*", "face": "NiAl(110)", "about": "Part of a network of reactions for the thermal atomic layer deposition of NiAl on itself. The slab was cut from the crystal at rev-vdW-DF2's lattice (a = 2.881 Å), and is 6.2 Å thick, with its lowest 50% of atoms held and Al and Ni outermost. In rev-vdW-DF2 it had the lowest surface energy of 8 endings of 5 low-index faces that aren't polar, each in its smallest cell, at chemical potentials midway between those of the film's equilibria with its two neighbouring solids. In rev-vdW-DF2's tests of this slab with Cl, CO and an adatom, a finer k-mesh than the energies' moved an energy of adsorption by up to 0.02 eV (1.2%), a wider cell (where the site was the same) by 0.01 eV (1.1%), and more held layers by 0.04 eV (2.9%), where the percentages are of those energies' mean size.", "method": "Plane-wave PAW DFT in our DFT code. rev-vdW-DF2 made the structures and vibrations, from starts that learned potentials proposed, and r²SCAN+rVV10, optB88-vdW and RPBE are single points on those structures. optB88-vdW is close kin to rev-vdW-DF2, so their agreement shows little, and RPBE has no dispersion, so it binds large fragments too weakly. A star marks what is adsorbed. Each fragment is alone in its cell on a clean face, where a film that grows is crowded and rough. Energies are electronic, with no zero-point energy unless they say so. The slab is Al32Ni32, with its lowest 32 atoms held, in a cell of 0.94 nm² by 22.5 Å, with a dipole correction. Its k-mesh is 2×2 shifted for structures and 3×3 for energies, which are extrapolated from a Gaussian smearing of 0.2 eV. Each energy had a search for lower electronic states. rev-vdW-DF2's also tested for a magnet, and the other methods have spin only where it found one. Wavenumbers are with the slab held still, so by the reduced mass the stretch of a bond to one of its atoms is too low, by up to about half where that atom is much the lighter. Reactants and products are each at their lowest found, and apart, from runs that aren't among those timed here. Atoms count as bonded within 1.22 times the sum of their covalent radii plus 0.1 Å, and hollows of different stacking aren't told apart.", "search": "The learned potential PET-MAD began 18 scans and 40 guesses with the bonds half made, and refined the lowest, which it also tried at 24 other places. Another learned potential climbed from 32 copies of the lowest tops. DFT tried 2 of the lowest paths, and a lower one may exist. Moves between sites and conformers are taken to be faster than the step. One calculator jumped between all these structures, which is the likely cause of any warning on its trajectory's energy.", "known_errors": ["Against 15 barriers of small molecules on Ru, Rh, Ir and NiAl, derived from measurements (three are those of functionals that match molecular beams, one of them RPBE), the mean absolute error was 0.41 eV (46% of the mean size) in rev-vdW-DF2, 0.50 (55%) in r²SCAN+rVV10, 0.35 (39%) in optB88-vdW and 0.16 (18%) in RPBE. On average rev-vdW-DF2 put the 7 from the gas 0.56 eV (77%) too low, the 5 splittings on the surface 0.29 eV (31%) too low and the 3 recombinations 0.28 eV (22%) too high. In rev-vdW-DF2, 29 differences between them of over 0.2 eV (0.87 on average) were 58% off, and 86% had the right sign. So rev-vdW-DF2 missed our pass mark (0.2 eV and 25%, with differences under 50% off and 85% right in sign). RPBE met it. Trends between faces are barely tested. No measured case had a halogen, a precursor or a large ligand, or was on Mo or a silicide.", "A random 162 steps were searched again on PET-MAD alone, about three times as hard and from another seed. In rev-vdW-DF2 its top was over 0.1 eV lower (about 14% of a typical barrier) in 24, and that much higher in 11. Only 10 of the lower ones were converged saddles that lead to the products, and those were at most 0.5 eV lower.", "As a test of the program alone, VASP made r²SCAN+rVV10 single points on the same structures for 1099 steps of smaller fragments without spin. Its barriers differed from our DFT code's by a mean 0.004 eV (0.6% of their mean size), and by at most 0.03."], "outcome": "The top is a saddle that was converged on DFT's forces, with a negative curvature along its mode. DFT relaxations from its two sides gave the structures before and after it. Those could stop at 0.05 eV/Å, so either may be a shelf and no true minimum.", "top_above_the_reactants_eV": {"rev-vdW-DF2": 1.75, "r²SCAN+rVV10": 1.78, "optB88-vdW": 1.82, "RPBE": 1.83, "range": "0.08 eV, 4% of their mean size (0.07 eV without RPBE)"}, "reaction_energy_eV": {"rev-vdW-DF2": 0.43, "r²SCAN+rVV10": 0.34, "optB88-vdW": 0.49, "RPBE": 0.57, "range": "0.23 eV, 50% of their mean size (0.15 eV without RPBE)", "signs": "agree"}, "rates": {"about": "By transition-state theory, at kT/h over the highest in free energy of the top and the two sides, with no tunnelling, diffusion or count of equivalent paths. Where two fragments meet, a constant is per site, and is to be multiplied by both coverages. The adsorbate's atoms vibrate harmonically on a rigid slab, with imaginary modes and those under 50 cm⁻¹ raised to that, which understates the entropy of what is loosely bound.", "°C": [200, 300, 400], "forward": {"rev-vdW-DF2_zero_point_change_to_the_top_eV": -0.18, "rev-vdW-DF2_prefactor_over_the_top_at_300_°C_per_s": "1.7e+13", "log10_rate_constant_per_s": {"rev-vdW-DF2": [-3.5, -0.5, 1.6], "r²SCAN+rVV10": [-3.9, -0.8, 1.3], "optB88-vdW": [-4.4, -1.2, 1.0], "RPBE": [-4.4, -1.3, 0.9], "range": [0.9, 0.8, 0.7], "range_without_RPBE": [0.9, 0.7, 0.6]}}, "backward": {"rev-vdW-DF2_zero_point_change_to_the_top_eV": -0.04, "rev-vdW-DF2_prefactor_over_the_top_at_300_°C_per_s": "1.2e+13", "log10_rate_constant_per_s": {"rev-vdW-DF2": [-0.5, 1.9, 3.6], "r²SCAN+rVV10": [-1.9, 0.7, 2.6], "optB88-vdW": [-0.8, 1.7, 3.4], "RPBE": [0.1, 2.4, 4.0], "range": [2.0, 1.7, 1.4], "range_without_RPBE": [1.4, 1.2, 1.0]}}}, "in_rev-vdW-DF2": {"apart": {"NH*": "N to 2 Al and 1 Ni", "H*": "H to 1 Al and 2 Ni", "N*": "N to 3 Al and 2 Ni"}, "along_the_path": {"before": {"eV_against_the_top_on_the_structures_mesh": -1.54, "parting_N1–H2_Å": 1.03, "bonded": "N to 2 Al and 2 Ni"}, "top": {"eV_against_the_top_on_the_structures_mesh": 0.0, "parting_N1–H2_Å": 1.53, "bonded": "N to 2 Al and 2 Ni; H to 1 Ni"}, "after": {"eV_against_the_top_on_the_structures_mesh": -1.23, "parting_N1–H2_Å": 3.22, "bonded": "N to 3 Al and 2 Ni; H to 2 Ni"}}, "at_the_top": {"bonds_to_the_slab_Å": {"N1–Ni(s)": [1.92, 1.93], "N1–Al(s)": [2.0, 2.0], "H2–Ni(s)": [1.54]}, "bader_charge_e": -1.61, "bader_charges_e": {"N1": -1.67, "H2": 0.06}, "work_function_eV": {"clean": 4.89, "with_it": 4.8}, "d_band_centre_of_the_bonded_atoms_when_clean_eV": -1.53, "largest_move_of_a_slab_atom_Å": 0.38, "wavenumbers_cm-1": "1174i 301 365 384 532 1652", "structure_Å": "N1 0.00 0.00 0.58; H2 -0.75 -1.06 1.38; Al(s) -1.55 1.14 0.03; Al(s) 1.59 -1.09 0.03; Ni(s) 1.05 1.48 -0.07; Ni(s) -1.04 -1.47 -0.08"}}, "run_times": ["a search for a fragment's poses with the learned potential PET-MAD (66 atoms): 116 s on 16 vCPUs (Intel Xeon).", "a search for a step's saddles with the learned potential PET-MAD (66 atoms): 328 s on 16 vCPUs (AMD EPYC).", "rev-vdW-DF2 search for a saddle and its ends in our DFT code, with the learned potential PET-MAD choosing the steps (66 atoms): 487 s on 16 vCPUs (AMD EPYC).", "rev-vdW-DF2 relaxation of a slab in our DFT code (64 atoms): 23 s on 16 vCPUs (AMD EPYC).", "rev-vdW-DF2 single point on a slab in our DFT code, with a search for lower electronic states, 3 runs (64 to 66 atoms): 11 to 216 s each on 16 vCPUs (AMD EPYC).", "r²SCAN+rVV10 single point on a slab in our DFT code, with a search for lower electronic states, 2 runs (64 to 66 atoms): 71 to 116 s each on 16 vCPUs (AMD EPYC, Intel Xeon).", "optB88-vdW single point on a slab in our DFT code, with a search for lower electronic states, 2 runs (64 to 66 atoms): 18 to 35 s each on 16 vCPUs (AMD EPYC).", "RPBE single point on a slab in our DFT code, with a search for lower electronic states, 2 runs (64 to 66 atoms): 17 to 27 s each on 16 vCPUs (AMD EPYC).", "searches for saddles and their ends with a learned potential, and not DFT (66 atoms): 16 s on one shared H100.", "rev-vdW-DF2 force constants of an adsorbate by finite differences in our DFT code (66 atoms): 122 s on 16 vCPUs (AMD EPYC)."]}